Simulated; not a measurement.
{"material": "amorphous SiO₂/largely crystalline HfO₂ with an oxide layer of 50% Dy and 50% Ti", "family": "dipole layers between amorphous silica and largely crystalline hafnia", "design": {"dopant": "Dy", "codopant": "Ti", "share": 50}, "added_cations_1e14_per_cm2": {"Dy": 3.63, "Ti": 3.63}, "method": "Learned potentials made this structure. NEP89 quenched the two films, and PET-MAD relaxed them, and then, with every mass set to 25 u, melted the middle of the stack at 5000 K, held it at 3200 K for 4.5 ps, cooled it to 1400 K in 9 ps and then to 100 K, and relaxed it. r²SCAN in our DFT code at 500 eV (PAW, Γ point, dipole correction) then relaxed it for up to 12 steps, towards 0.12 eV/Å. Atoms tagged 0 stayed where the potentials put them, and those tagged 2 moved as one body. The undoped stacks' and crystalline oxides' values were calculated beforehand in our DFT code, with the same PAW files. A threshold shift is the vacuum step of a blank, which is the same stack with a layer of HfO₂, less this stack's. The learned potential is poor for open 4f shells, so it melted Y in place of Dy, and only the DFT relaxation tells the two apart. There Dy is trivalent, with its 4f electrons held in the core, so their levels are left out of the gap.", "check_against_measurements": "This method missed its check: for six elements, differences between mean shifts were 0.32 V off, where 0.25 was allowed and predicting no change gives 0.44. That supports a large change's direction, and not its size. The other quantities are unchecked. Measured with Dy alone, in other stacks: about −0.25 V from a 1 nm cap, of which an unknown share reached the interface (Van Elshocht et al., Journal of Vacuum Science and Technology B 27, 209, 2009). Measured with Ti alone, in other stacks: about +0.25 V for 1 nm of its oxide (Maeng et al., Applied Physics Letters 96, 082905, 2010).", "limits": "There is no silicon channel, gate metal or fixed charge, and the layer was put at the interface by hand. The potentials have no explicit long-range electrostatics. PET-MAD's energies favour large dipoles more than r²SCAN's do, so it probably exaggerates differences between layers. The slab's free faces can set its gap. The melt's height is fixed by an assumed volume for each oxide, which the added thickness mostly repeats.", "note": "This is one small glass. Its step scatters from glass to glass by 0.6 to 1.2 V, depending on the layer, so only the mean of many is a prediction. A state's shares are as our DFT code divides it among the atoms, and another division would give other shares.", "caution": "Some of these results are doubtful; see the notes after them.", "zero_of_the_shifts": "The blank only adds HfO₂ to HfO₂, which should shift nothing, yet its vacuum step lies 0.26 ± 0.05 V from that of the stack with no layer, for an unknown cause. So the zero of these shifts is unsure by about that much, and those from the blank were mostly more negative than the measured ones. This layer's mean shift is negative from the blank and positive from the stack with no layer, so the calculation doesn't show which way it moves a threshold.", "threshold_shift_of_all_cells_V": {"mean": -0.219, "standard_error": 0.068, "cells": 127, "mean_from_the_stack_with_no_layer": 0.053}, "r2SCAN": {"vacuum_step_hafnia_less_silica_eV": -1.129, "slab_gap_eV": 2.648, "highest_filled_state_shares": {"O": 0.95, "Si": 0.0, "Hf": 0.04, "Dy": 0.0, "Ti": 0.0}, "lowest_empty_state_shares": {"O": 0.21, "Si": 0.01, "Hf": 0.0, "Dy": 0.0, "Ti": 0.77}, "threshold_shift_V": -0.874, "largest_force_left_eV_per_angstrom": 0.096, "dopants": {"Dy": {"effective_coordination_number": 5.3, "oxygen_bond_angstrom": 2.258, "share_of_its_oxygens_on_Si": 0.4, "share_of_its_oxygens_on_Hf": 0.65}, "Ti": {"effective_coordination_number": 3.79, "oxygen_bond_angstrom": 1.835, "share_of_its_oxygens_on_Si": 0.36, "share_of_its_oxygens_on_Hf": 0.5}}, "Si_O_Si_bridges": 41, "oxygens_on_one_Si": 14, "O_O_bonds": 0}, "structure_from_the_learned_potentials": {"cell_angstrom": [10.5, 10.5, 30.0], "elements": "O O Si O Si Si Si O O O O Si O O O O O O O Si O Si O Si O Si Si O O Si O Si O O O O O Si O O Si O Si Si O O Si O O O O Si Si O O O Si O Si O O O O O O O O Si O Si Si O Hf O O Hf O Hf O O Hf O Hf O O O O O Hf Hf O O Hf O O O O Hf O O Hf O O O O O O O Hf Hf O O O O Hf O Hf O Hf Hf O O Hf Hf Hf O O Hf O O Hf O Hf O O O O Hf O Hf O O O O O Dy Ti O O Ti O Dy O O O O O O O Dy Dy O Ti Ti O O", "tags": "0111000110110110100101010110110110111100010001011111101100011000100111012211111112222121122112112121121111221221212222211222112122222111221121211111111111111111111111", "positions_angstrom": [[1.367, 3.552, 9.383], [0.697, 5.199, 13.17], [7.741, 5.566, 10.785], [6.017, 5.528, 13.464], [2.68, 0.043, 7.588], [1.785, 3.06, 7.886], [7.221, 2.867, 6.272], [8.388, 9.444, 21.006], [9.663, 9.037, 11.988], [1.906, 1.447, 7.82], [5.771, 10.203, 11.408], [4.672, 9.277, 12.174], [5.672, 4.278, 8.975], [1.67, 6.282, 16.966], [7.144, 6.883, 11.539], [3.459, 10.0, 8.934], [6.344, 2.186, 13.19], [0.466, 3.497, 6.961], [2.461, 7.602, 8.913], [9.001, 10.421, 12.406], [6.526, 1.433, 5.87], [1.856, 6.13, 12.402], [8.234, 2.994, 7.624], [6.911, 0.409, 10.48], [9.153, 5.465, 6.894], [6.532, 7.024, 13.06], [9.534, 2.079, 14.253], [6.089, 9.77, 7.104], [7.906, 6.551, 16.644], [6.889, 0.935, 14.116], [8.081, 5.749, 9.212], [0.662, 8.905, 11.299], [1.884, 2.66, 11.899], [5.876, 3.805, 6.484], [1.553, 10.028, 11.953], [1.113, 7.386, 11.665], [6.743, 4.288, 11.219], [2.41, 3.638, 10.753], [10.291, 7.312, 8.207], [7.688, 7.738, 7.682], [4.943, 3.433, 7.795], [10.085, 0.889, 13.269], [8.811, 6.591, 8.015], [9.366, 3.856, 6.741], [3.839, 0.305, 6.44], [5.404, 8.133, 13.028], [5.399, 0.698, 6.836], [2.416, 5.2, 11.188], [8.098, 1.733, 14.933], [2.836, 3.625, 15.859], [3.791, 8.489, 11.066], [3.153, 2.23, 16.569], [9.674, 4.87, 13.035], [5.242, 8.067, 8.894], [9.121, 5.258, 11.583], [4.058, 3.248, 10.643], [3.756, 8.474, 9.465], [8.5, 3.417, 5.352], [6.584, 8.789, 8.272], [9.984, 7.606, 15.463], [2.862, 6.427, 13.587], [1.533, 9.385, 7.291], [3.312, 3.668, 7.585], [7.314, 9.8, 9.32], [6.343, 1.907, 10.233], [0.505, 9.265, 9.684], [5.182, 1.82, 8.027], [8.606, 6.816, 15.215], [9.148, 3.313, 13.237], [5.661, 3.369, 10.342], [1.046, 8.33, 8.47], [8.368, 0.71, 11.155], [8.417, 9.735, 23.114], [4.919, 0.67, 24.641], [3.177, 9.819, 19.265], [1.398, 0.188, 18.952], [3.118, 4.292, 19.055], [4.803, 5.538, 19.438], [8.506, 6.939, 20.514], [5.063, 9.476, 20.912], [10.176, 2.965, 20.442], [10.165, 5.603, 22.832], [1.413, 4.484, 23.118], [3.167, 0.347, 22.829], [3.166, 5.594, 22.823], [10.027, 1.693, 18.675], [10.167, 0.352, 22.821], [6.367, 4.105, 19.0], [1.5, 5.604, 19.103], [6.667, 7.07, 24.214], [1.415, 0.669, 24.642], [3.314, 6.884, 18.952], [5.112, 0.095, 19.159], [1.412, 3.111, 24.592], [10.451, 2.296, 15.524], [1.384, 4.248, 20.989], [4.912, 3.112, 24.596], [4.176, 9.809, 15.457], [3.165, 3.068, 22.636], [6.817, 9.265, 18.949], [6.691, 2.796, 20.541], [8.414, 5.923, 24.648], [1.384, 9.457, 20.96], [1.398, 6.947, 20.612], [10.361, 4.367, 18.939], [1.428, 1.696, 20.43], [10.166, 8.326, 22.635], [6.666, 8.324, 22.631], [6.733, 7.987, 20.576], [10.167, 7.073, 24.22], [4.916, 5.921, 24.637], [4.906, 6.958, 20.914], [10.167, 3.076, 22.634], [8.364, 4.162, 20.838], [3.167, 7.068, 24.211], [3.166, 8.32, 22.627], [10.168, 1.819, 24.216], [6.668, 0.351, 22.824], [6.667, 1.817, 24.219], [3.058, 2.915, 20.543], [1.438, 9.266, 17.193], [8.418, 0.669, 24.642], [1.416, 9.734, 23.113], [3.167, 1.817, 24.22], [10.179, 8.137, 20.51], [4.893, 4.199, 21.033], [8.416, 8.364, 24.587], [3.164, 8.198, 20.528], [4.916, 8.362, 24.585], [8.418, 3.111, 24.589], [4.916, 4.48, 23.117], [6.667, 5.599, 22.826], [8.417, 4.486, 23.119], [2.365, 1.652, 17.874], [8.516, 1.68, 20.752], [10.312, 7.032, 18.567], [1.418, 8.363, 24.586], [4.918, 9.734, 23.113], [6.712, 1.38, 19.062], [8.418, 0.223, 19.314], [1.418, 5.922, 24.643], [8.418, 0.449, 17.209], [6.661, 3.072, 22.638], [5.091, 5.282, 17.132], [5.866, 0.19, 15.039], [8.426, 5.46, 18.812], [9.159, 2.01, 17.018], [4.397, 7.822, 15.707], [3.846, 10.102, 13.294], [0.569, 7.746, 16.999], [6.397, 3.79, 15.302], [3.337, 5.749, 15.593], [8.777, 5.421, 14.298], [8.01, 3.405, 17.277], [7.528, 7.574, 14.245], [4.911, 9.831, 17.294], [4.756, 2.337, 17.11], [4.653, 1.725, 20.362], [7.744, 10.254, 13.396], [2.082, 1.054, 13.219], [6.082, 7.82, 17.117], [2.984, 1.006, 15.423], [6.006, 3.665, 17.157], [6.905, 3.915, 13.704], [6.441, 6.709, 18.938], [10.13, 9.598, 19.092]]}, "structure_after_r2SCAN": {"cell_angstrom": [10.5, 10.5, 30.0], "elements": "O O Si O Si Si Si O O O O Si O O O O O O O Si O Si O Si O Si Si O O Si O Si O O O O O Si O O Si O Si Si O O Si O O O O Si Si O O O Si O Si O O O O O O O O Si O Si Si O Hf O O Hf O Hf O O Hf O Hf O O O O O Hf Hf O O Hf O O O O Hf O O Hf O O O O O O O Hf Hf O O O O Hf O Hf O Hf Hf O O Hf Hf Hf O O Hf O O Hf O Hf O O O O Hf O Hf O O O O O Dy Ti O O Ti O Dy O O O O O O O Dy Dy O Ti Ti O O", "tags": "0111000110110110100101010110110110111100010001011111101100011000100111012211111112222121122112112121121111221221212222211222112122222111221121211111111111111111111111", "positions_angstrom": [[1.367, 3.552, 9.383], [0.66, 5.274, 13.184], [7.709, 5.605, 10.779], [5.991, 5.595, 13.439], [2.68, 0.043, 7.588], [1.785, 3.06, 7.886], [7.221, 2.867, 6.272], [8.295, 9.579, 20.949], [9.623, 9.054, 11.979], [1.906, 1.447, 7.82], [5.74, 10.246, 11.364], [4.648, 9.333, 12.148], [5.672, 4.278, 8.975], [1.615, 6.35, 16.932], [7.071, 6.932, 11.475], [3.459, 10.0, 8.934], [6.306, 2.252, 13.128], [0.466, 3.497, 6.961], [2.461, 7.602, 8.913], [8.971, 10.443, 12.398], [6.526, 1.433, 5.87], [1.83, 6.167, 12.39], [8.234, 2.994, 7.624], [6.906, 0.433, 10.46], [9.153, 5.465, 6.894], [6.495, 7.081, 13.01], [9.512, 2.13, 14.208], [6.089, 9.77, 7.104], [7.841, 6.635, 16.59], [6.85, 1.018, 14.071], [8.081, 5.749, 9.212], [0.627, 8.925, 11.299], [1.866, 2.69, 11.899], [5.876, 3.805, 6.484], [1.504, 10.052, 11.962], [1.087, 7.411, 11.644], [6.724, 4.324, 11.219], [2.398, 3.66, 10.753], [10.291, 7.312, 8.207], [7.688, 7.738, 7.682], [4.943, 3.433, 7.795], [10.05, 0.905, 13.265], [8.811, 6.591, 8.015], [9.366, 3.856, 6.741], [3.839, 0.305, 6.44], [5.392, 8.217, 13.027], [5.399, 0.698, 6.836], [2.375, 5.218, 11.186], [8.052, 1.85, 14.863], [2.812, 3.701, 15.785], [3.775, 8.506, 11.064], [3.09, 2.315, 16.522], [9.649, 4.908, 13.027], [5.242, 8.067, 8.894], [9.082, 5.349, 11.598], [4.05, 3.278, 10.646], [3.756, 8.474, 9.465], [8.5, 3.417, 5.352], [6.584, 8.789, 8.272], [9.954, 7.606, 15.376], [2.859, 6.478, 13.546], [1.533, 9.385, 7.291], [3.312, 3.668, 7.585], [7.314, 9.8, 9.32], [6.356, 1.939, 10.213], [0.505, 9.265, 9.684], [5.182, 1.82, 8.027], [8.559, 6.843, 15.163], [9.178, 3.34, 13.157], [5.655, 3.387, 10.35], [1.046, 8.33, 8.47], [8.362, 0.728, 11.136], [8.327, 9.87, 23.059], [4.829, 0.805, 24.586], [3.092, 9.947, 19.206], [1.312, 0.305, 18.9], [3.034, 4.417, 19.004], [4.716, 5.667, 19.393], [8.425, 7.079, 20.443], [4.983, 9.613, 20.847], [10.091, 3.094, 20.39], [10.074, 5.737, 22.778], [1.322, 4.618, 23.063], [3.077, 0.482, 22.774], [3.075, 5.729, 22.768], [9.939, 1.829, 18.635], [10.077, 0.487, 22.766], [6.289, 4.23, 18.959], [1.412, 5.721, 19.071], [6.577, 7.205, 24.16], [1.325, 0.804, 24.587], [3.229, 7.015, 18.908], [5.026, 0.229, 19.094], [1.322, 3.246, 24.537], [10.416, 2.373, 15.483], [1.299, 4.384, 20.935], [4.822, 3.247, 24.541], [4.144, 9.881, 15.402], [3.074, 3.203, 22.581], [6.738, 9.396, 18.881], [6.606, 2.924, 20.495], [8.324, 6.057, 24.593], [1.295, 9.593, 20.898], [1.31, 7.081, 20.568], [10.278, 4.492, 18.889], [1.346, 1.832, 20.362], [10.075, 8.46, 22.58], [6.576, 8.458, 22.576], [6.648, 8.125, 20.521], [10.076, 7.207, 24.165], [4.826, 6.056, 24.582], [4.821, 7.086, 20.867], [10.077, 3.211, 22.579], [8.274, 4.302, 20.772], [3.077, 7.202, 24.156], [3.076, 8.455, 22.572], [10.077, 1.954, 24.161], [6.578, 0.486, 22.769], [6.577, 1.952, 24.164], [2.976, 3.046, 20.497], [1.341, 9.353, 17.133], [8.327, 0.804, 24.587], [1.326, 9.869, 23.058], [3.076, 1.952, 24.165], [10.096, 8.269, 20.454], [4.806, 4.33, 20.98], [8.325, 8.499, 24.533], [3.081, 8.326, 20.472], [4.825, 8.497, 24.53], [8.328, 3.246, 24.535], [4.825, 4.614, 23.062], [6.577, 5.733, 22.771], [8.326, 4.621, 23.065], [2.25, 1.761, 17.799], [8.436, 1.815, 20.705], [10.248, 7.156, 18.511], [1.328, 8.497, 24.531], [4.827, 9.868, 23.058], [6.629, 1.508, 19.026], [8.333, 0.358, 19.261], [1.328, 6.056, 24.588], [8.343, 0.589, 17.149], [6.571, 3.207, 22.584], [5.03, 5.374, 17.087], [5.835, 0.293, 15.019], [8.334, 5.579, 18.774], [9.104, 2.143, 16.975], [4.363, 7.897, 15.672], [3.816, 10.184, 13.245], [0.509, 7.813, 16.934], [6.286, 3.824, 15.269], [3.285, 5.835, 15.572], [8.71, 5.401, 14.297], [7.941, 3.523, 17.236], [7.544, 7.614, 14.149], [4.834, 9.926, 17.239], [4.674, 2.406, 17.116], [4.559, 1.858, 20.293], [7.701, 10.316, 13.38], [2.022, 1.09, 13.222], [6.038, 7.935, 17.08], [2.949, 1.07, 15.394], [5.923, 3.752, 17.135], [6.854, 3.972, 13.696], [6.355, 6.832, 18.893], [10.04, 9.732, 19.038]]}, "notes_on_the_results": {"known_limit": "Where our DFT code holds a lanthanide's 4f shell in the core, it uses pslibrary's PAW files with an added f projector. That projector was set by agreement with VASP, so a repeat in VASP isn't wholly independent. "}, "run_times": ["melt and quench of 2 cells with the learned potential PET-MAD, 64 runs (166 atoms): 2,446 to 5,198 s each on 4 vCPUs (AMD EPYC, Intel Xeon).", "r²SCAN relaxation in our DFT code, 127 runs (166 atoms): 114 to 1,018 s each on 16 vCPUs (AMD EPYC, Intel Xeon).", "HSE06 single point in our DFT code, 4 runs (166 atoms): 541 to 1,932 s each on 16 vCPUs (AMD EPYC, Intel Xeon)."]}